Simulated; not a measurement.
{"material": "amorphous Zr₀.₇Ca₀.₃O₁.₇ on Si₃Ge", "family": "amorphous insulators on silicon, germanium and other cubic channels", "design": {"channel": "Si3Ge", "host": "Zr", "guest": "Ca", "share": 0.3, "nitrogen": 0}, "what": "one periodic stack of amorphous Zr₀.₇Ca₀.₃O₁.₇ and Si₃Ge(001), with two interfaces", "formula": "Ca13Zr30Ge24O89Si64", "method": "A stack is periodic, with two abrupt interfaces on Si₃Ge(001), and has no native oxide, interlayer, hydrogen or fixed charge. The insulator has just enough extra anions to take the electrons of the faces' cut bonds. The channel is an unstrained, ordered cell of eight atoms, and not a random alloy. The insulator was melted and quenched between the faces by the learned potential PET-MAD, with every mass set to 25 u, under restraints that keep the channel whole, its back bonds free of anions, the anions apart and the film unpolarised. Then r²SCAN relaxed it for up to about eight steps at one k-point, with the channel's inner planes held, and lined up the two sides by the potentials at their atoms. The insulator's edges are medians over 6 cells of the glass alone, which PET-MAD quenched and r²SCAN relaxed. They are from PBE0 with 1/ε∞ of exact exchange, in one snapshot of PET-MAD's zero-point and 300 K vibrations. The channel's edges are HSE06's at r²SCAN's lattice, with the valence edge raised as spin–orbit coupling raises r²SCAN's. The code is our DFT code, but for the channel's lattice and spin–orbit shift and the glass's ε∞, which are VASP's.", "check_against_measurements": {"summary": "This method failed its check, against internal photoemission from one group on 12 channels and photoemission from seven groups on silicon. Between channels, a change in the insulator's conduction edge over the channel's valence edge was 0.68 eV off (root mean square), where 0.5 was allowed and predicting no change gives 0.70. A change of insulator was 0.69 eV off for electrons, against 0.64, and 0.87 for holes, against 0.92. Without silica, both were about twice as far off as predicting no change. Against internal photoemission, the conduction edges of insulators other than silica lay 0.5 eV too low on silicon, on average, and 0.5 eV too high on germanium. Barriers for holes were 0.7 eV too high on average, and Al₂O₃'s and HfO₂'s on silicon 0.9 to 2.3 eV too high. Nine of the alloy channels weren't compared, SiGe among them. The channel's gap, which the barrier for electrons subtracts, is unchecked, as are the density, the permittivity and the bonds.", "properties": {}}, "caveats": ["The potential feels no long-range field, and it sets where the ions near the interface end up, and so the interface's dipole. Melting eight pairs again in r²SCAN moved their mean barriers by up to 0.7 eV, and the standard errors leave that out.", "A stack has a gap if r²SCAN gives it over 0.3 eV at its one k-point. The others are averaged in, and the mean is unsound if they are the majority.", "By our own rule, a cell is partly crystallised if its cations' strongest Bragg peak is over half a perfect crystal's. Glassy ones have 0.15 to 0.4 of it, and some lie between.", "The hybrid's gaps of these glasses can miss those of real films by about 2 eV either way. Silica's is 9.9 eV against a measured 8.9 (Afanas'ev and Stesmans, 2000)."], "against_photoemission": "This very pair wasn't compared. In the check's ZrO₂ on Si, the insulator's conduction edge over the channel's valence edge is 0.57 eV below the median of 3 series of measurements (whose values span 1.0 eV), and the barrier for holes is 0.30 eV above the median of 3 series of measurements (whose values span 0.6 eV). This design may miss by another amount.", "this_stack": {"electron_barrier_ev": null, "hole_barrier_ev": null, "r2scan_gap_at_one_k_point_ev": 1.183}, "mean_of_all_stacks": {"electron_barrier_ev": null, "hole_barrier_ev": null, "percent_with_a_gap": 90.0}, "partly_crystallised": false, "strongest_bragg_peak_of_the_cations": 0.363, "mean_atom_of_the_channel_faces": {"bonds_to_insulator_anions": 2.062, "bonds_to_insulator_cations": 0.0, "bonds_along_the_face": 0.0, "share_with_under_four_bonds": 0.0}, "largest_force_left_ev_angstrom": 0.061, "quench_ps": 13.8, "structure_from_learned_potential": {"lattice_angstrom": [[10.99, 0.0, 0.0], [0.0, 10.99, 0.0], [0.0, 0.0, 30.787]], "sites_fractional": [["Si", 0.9709, 0.9866, 0.4536], ["Si", 0.2769, 0.2732, 0.4412], ["Si", 0.9825, 0.4999, 0.4443], ["Si", 0.2884, 0.7652, 0.4529], ["Si", 0.4717, 0.9947, 0.4547], ["Si", 0.7805, 0.2808, 0.4503], ["Si", 0.4893, 0.4841, 0.4406], ["Si", 0.7755, 0.7665, 0.4484], ["Ge", 0.1269, 0.3832, 0.4017], ["Si", 0.3796, 0.1236, 0.4015], ["Ge", 0.127, 0.8734, 0.4114], ["Si", 0.3844, 0.6345, 0.4013], ["Ge", 0.6328, 0.369, 0.4021], ["Si", 0.8784, 0.1304, 0.4059], ["Ge", 0.6193, 0.8801, 0.41], ["Si", 0.8759, 0.6335, 0.3994], ["Si", 0.0014, 0.2508, 0.3583], ["Ge", 0.2466, 0.9985, 0.3592], ["Si", 0.0069, 0.7557, 0.3584], ["Ge", 0.2542, 0.5086, 0.3567], ["Si", 0.5026, 0.2475, 0.3569], ["Ge", 0.7493, 0.0029, 0.3605], ["Si", 0.5076, 0.7568, 0.3579], ["Ge", 0.7513, 0.503, 0.3562], ["Si", 0.1236, 0.1264, 0.3124], ["Si", 0.3764, 0.3736, 0.3124], ["Si", 0.1236, 0.6264, 0.3124], ["Si", 0.3764, 0.8736, 0.3124], ["Si", 0.6236, 0.1264, 0.3124], ["Si", 0.8764, 0.3736, 0.3124], ["Si", 0.6236, 0.6264, 0.3124], ["Si", 0.8764, 0.8736, 0.3124], ["Si", 0.9986, 0.0014, 0.2687], ["Si", 0.2514, 0.2486, 0.2687], ["Si", 0.9986, 0.5014, 0.2687], ["Si", 0.2514, 0.7486, 0.2687], ["Si", 0.4986, 0.0014, 0.2687], ["Si", 0.7514, 0.2486, 0.2687], ["Si", 0.4986, 0.5014, 0.2687], ["Si", 0.7514, 0.7486, 0.2687], ["Ge", 0.1236, 0.3736, 0.2241], ["Si", 0.3764, 0.1264, 0.2241], ["Ge", 0.1236, 0.8736, 0.2241], ["Si", 0.3764, 0.6264, 0.2241], ["Ge", 0.6236, 0.3736, 0.2241], ["Si", 0.8764, 0.1264, 0.2241], ["Ge", 0.6236, 0.8736, 0.2241], ["Si", 0.8764, 0.6264, 0.2241], ["Si", 0.9986, 0.2486, 0.1785], ["Ge", 0.2514, 0.0014, 0.1785], ["Si", 0.9986, 0.7486, 0.1785], ["Ge", 0.2514, 0.5014, 0.1785], ["Si", 0.4986, 0.2486, 0.1785], ["Ge", 0.7514, 0.0014, 0.1785], ["Si", 0.4986, 0.7486, 0.1785], ["Ge", 0.7514, 0.5014, 0.1785], ["Si", 0.1236, 0.1264, 0.1339], ["Si", 0.3764, 0.3736, 0.1339], ["Si", 0.1236, 0.6264, 0.1339], ["Si", 0.3764, 0.8736, 0.1339], ["Si", 0.6236, 0.1264, 0.1339], ["Si", 0.8764, 0.3736, 0.1339], ["Si", 0.6236, 0.6264, 0.1339], ["Si", 0.8764, 0.8736, 0.1339], ["Si", 0.9969, 0.0019, 0.0901], ["Si", 0.2553, 0.2462, 0.0869], ["Si", 0.9995, 0.4967, 0.0865], ["Si", 0.2514, 0.7522, 0.0902], ["Si", 0.5029, 0.9948, 0.0888], ["Si", 0.7535, 0.2476, 0.0908], ["Si", 0.4977, 0.4991, 0.0918], ["Si", 0.7529, 0.7522, 0.0882], ["Ge", 0.1213, 0.3598, 0.0386], ["Si", 0.3917, 0.124, 0.0427], ["Ge", 0.1237, 0.8763, 0.0449], ["Si", 0.385, 0.6316, 0.0483], ["Ge", 0.617, 0.3678, 0.0481], ["Si", 0.8948, 0.1449, 0.0473], ["Ge", 0.6302, 0.8765, 0.0397], ["Si", 0.8806, 0.6337, 0.0426], ["Si", 0.0668, 0.2515, 0.9721], ["Ge", 0.2413, 0.0157, 0.9985], ["Si", 0.0233, 0.7392, 0.9968], ["Ge", 0.2455, 0.5214, 0.0024], ["Si", 0.531, 0.2293, 0.9961], ["Ge", 0.7562, 0.0362, 0.9993], ["Si", 0.5192, 0.725, 0.9986], ["Ge", 0.7262, 0.5156, 0.0055], ["O", 0.8251, 0.5262, 0.5543], ["Ca", 0.2889, 0.6237, 0.6839], ["Zr", 0.5391, 0.1128, 0.6448], ["O", 0.3392, 0.3482, 0.7334], ["O", 0.6897, 0.8356, 0.8373], ["O", 0.3479, 0.8292, 0.5812], ["O", 0.6816, 0.0463, 0.6909], ["Zr", 0.3911, 0.8668, 0.9057], ["O", 0.0147, 0.5621, 0.4913], ["O", 0.5235, 0.4221, 0.8884], ["O", 0.3553, 0.8366, 0.6682], ["O", 0.6562, 0.1617, 0.9741], ["O", 0.2604, 0.4338, 0.8614], ["O", 0.2674, 0.6848, 0.4974], ["O", 0.2272, 0.592, 0.7537], ["O", 0.2806, 0.5656, 0.5807], ["Zr", 0.679, 0.5252, 0.9029], ["Zr", 0.4482, 0.2075, 0.7576], ["O", 0.7543, 0.442, 0.9556], ["Ca", 0.7429, 0.3613, 0.632], ["O", 0.8892, 0.3863, 0.4583], ["Zr", 0.775, 0.1525, 0.7318], ["Zr", 0.4884, 0.7723, 0.6171], ["O", 0.115, 0.1097, 0.9759], ["O", 0.6272, 0.2477, 0.7542], ["O", 0.5857, 0.9124, 0.9055], ["O", 0.5994, 0.7786, 0.7543], ["Ca", 0.3716, 0.2525, 0.8949], ["O", 0.4733, 0.0473, 0.7904], ["Ca", 0.0981, 0.6221, 0.9122], ["O", 0.0534, 0.0262, 0.7965], ["O", 0.2525, 0.8739, 0.77], ["O", 0.4237, 0.1163, 0.6992], ["O", 0.3944, 0.3455, 0.5569], ["Zr", 0.1178, 0.9958, 0.7355], ["Ca", 0.6397, 0.3459, 0.8225], ["O", 0.4438, 0.2746, 0.9594], ["O", 0.2218, 0.2449, 0.4875], ["Zr", 0.002, 0.1905, 0.6558], ["O", 0.2677, 0.4361, 0.6508], ["O", 0.0657, 0.7992, 0.5274], ["O", 0.7993, 0.6733, 0.8985], ["Zr", 0.8968, 0.067, 0.8258], ["O", 0.9964, 0.793, 0.9484], ["O", 0.1792, 0.0161, 0.5705], ["O", 0.9495, 0.186, 0.8749], ["Zr", 0.2739, 0.0445, 0.8229], ["O", 0.1388, 0.3138, 0.9315], ["O", 0.7122, 0.1151, 0.8592], ["Zr", 0.3869, 0.5456, 0.8925], ["O", 0.8729, 0.8744, 0.4609], ["O", 0.1242, 0.3573, 0.797], ["O", 0.3949, 0.5967, 0.8166], ["O", 0.9562, 0.0736, 0.7101], ["Zr", 0.0878, 0.3301, 0.8676], ["O", 0.9238, 0.2489, 0.9591], ["Ca", 0.773, 0.9559, 0.6281], ["O", 0.8814, 0.7437, 0.7679], ["O", 0.4667, 0.3025, 0.65], ["Zr", 0.651, 0.5714, 0.5379], ["O", 0.4277, 0.3134, 0.8113], ["Zr", 0.9265, 0.6754, 0.5375], ["Zr", 0.9901, 0.747, 0.6474], ["Ca", 0.2677, 0.4611, 0.5126], ["O", 0.2707, 0.9579, 0.9448], ["O", 0.8564, 0.2847, 0.6948], ["O", 0.6059, 0.4486, 0.584], ["Zr", 0.0517, 0.6654, 0.7478], ["O", 0.7659, 0.6946, 0.4961], ["O", 0.4409, 0.8356, 0.8339], ["Zr", 0.2926, 0.4393, 0.7924], ["O", 0.8119, 0.0009, 0.9452], ["O", 0.3794, 0.0974, 0.6115], ["O", 0.0423, 0.6222, 0.5893], ["O", 0.7587, 0.3607, 0.88], ["Zr", 0.4292, 0.4451, 0.6097], ["O", 0.7428, 0.2611, 0.5005], ["Zr", 0.2836, 0.255, 0.6764], ["O", 0.6839, 0.5517, 0.8274], ["Zr", 0.0156, 0.9586, 0.5612], ["O", 0.2554, 0.1139, 0.7598], ["O", 0.5714, 0.9291, 0.6289], ["O", 0.0868, 0.6894, 0.8144], ["Zr", 0.2657, 0.9617, 0.6283], ["O", 0.9886, 0.0403, 0.5028], ["O", 0.1201, 0.6269, 0.9864], ["Ca", 0.8875, 0.6114, 0.8296], ["O", 0.6178, 0.625, 0.9778], ["Ca", 0.0705, 0.9747, 0.9146], ["O", 0.7797, 0.0022, 0.775], ["O", 0.9425, 0.0672, 0.61], ["Ca", 0.2484, 0.2005, 0.5569], ["O", 0.5418, 0.526, 0.4879], ["O", 0.54, 0.6593, 0.8866], ["O", 0.1163, 0.3849, 0.5535], ["Zr", 0.2581, 0.7487, 0.8197], ["O", 0.3026, 0.5172, 0.9483], ["O", 0.1234, 0.8348, 0.6158], ["Zr", 0.9923, 0.3434, 0.7509], ["O", 0.4171, 0.0503, 0.8728], ["O", 0.8285, 0.8051, 0.677], ["O", 0.6667, 0.182, 0.6068], ["Ca", 0.5705, 0.2251, 0.5382], ["Ca", 0.4346, 0.9114, 0.7333], ["O", 0.3782, 0.3864, 0.4521], ["O", 0.8897, 0.8161, 0.5857], ["Zr", 0.7648, 0.8425, 0.7389], ["Zr", 0.1084, 0.4443, 0.6122], ["O", 0.205, 0.1747, 0.8574], ["O", 0.5115, 0.072, 0.4957], ["O", 0.0632, 0.6025, 0.6769], ["O", 0.8788, 0.2324, 0.7849], ["O", 0.0686, 0.8231, 0.7082], ["Zr", 0.7944, 0.2195, 0.9156], ["O", 0.4676, 0.6082, 0.6452], ["O", 0.9488, 0.5142, 0.7577], ["O", 0.5941, 0.7118, 0.5689], ["O", 0.1604, 0.2499, 0.6241], ["O", 0.3763, 0.8814, 0.4655], ["Zr", 0.2108, 0.7237, 0.5608], ["Zr", 0.5708, 0.6966, 0.8202], ["Zr", 0.769, 0.8518, 0.9017], ["O", 0.1781, 0.0673, 0.6746], ["O", 0.1052, 0.2956, 0.7029], ["O", 0.001, 0.4834, 0.8718], ["O", 0.9066, 0.9244, 0.8678], ["O", 0.2834, 0.7059, 0.8873], ["Zr", 0.5774, 0.9922, 0.8437], ["Ca", 0.9218, 0.3488, 0.5349], ["O", 0.4354, 0.7793, 0.9609], ["O", 0.945, 0.3481, 0.6175], ["O", 0.2145, 0.9036, 0.8589]]}, "structure_after_r2scan": {"lattice_angstrom": [[10.99, 0.0, 0.0], [0.0, 10.99, 0.0], [0.0, 0.0, 30.787]], "sites_fractional": [["Si", 0.9653, 0.9849, 0.4528], ["Si", 0.2723, 0.2704, 0.44], ["Si", 0.9765, 0.4975, 0.4441], ["Si", 0.2842, 0.7666, 0.4519], ["Si", 0.4681, 0.9937, 0.4535], ["Si", 0.7737, 0.2792, 0.4493], ["Si", 0.4826, 0.4827, 0.4406], ["Si", 0.7717, 0.7652, 0.4474], ["Ge", 0.1228, 0.3822, 0.4018], ["Si", 0.3769, 0.1224, 0.4009], ["Ge", 0.1226, 0.873, 0.4117], ["Si", 0.3806, 0.6344, 0.4014], ["Ge", 0.6277, 0.3704, 0.4019], ["Si", 0.8743, 0.1294, 0.4059], ["Ge", 0.6159, 0.8781, 0.41], ["Si", 0.8734, 0.6328, 0.3993], ["Si", 0.9983, 0.2492, 0.358], ["Ge", 0.245, 0.9968, 0.3587], ["Si", 0.0052, 0.7543, 0.3581], ["Ge", 0.2525, 0.5071, 0.3565], ["Si", 0.5005, 0.2462, 0.3565], ["Ge", 0.7479, 0.001, 0.3599], ["Si", 0.5051, 0.7548, 0.3575], ["Ge", 0.75, 0.5017, 0.3559], ["Si", 0.1236, 0.1264, 0.3124], ["Si", 0.3764, 0.3736, 0.3124], ["Si", 0.1236, 0.6264, 0.3124], ["Si", 0.3764, 0.8736, 0.3124], ["Si", 0.6236, 0.1264, 0.3124], ["Si", 0.8764, 0.3736, 0.3124], ["Si", 0.6236, 0.6264, 0.3124], ["Si", 0.8764, 0.8736, 0.3124], ["Si", 0.9986, 0.0014, 0.2687], ["Si", 0.2514, 0.2486, 0.2687], ["Si", 0.9986, 0.5014, 0.2687], ["Si", 0.2514, 0.7486, 0.2687], ["Si", 0.4986, 0.0014, 0.2687], ["Si", 0.7514, 0.2486, 0.2687], ["Si", 0.4986, 0.5014, 0.2687], ["Si", 0.7514, 0.7486, 0.2687], ["Ge", 0.1236, 0.3736, 0.2241], ["Si", 0.3764, 0.1264, 0.2241], ["Ge", 0.1236, 0.8736, 0.2241], ["Si", 0.3764, 0.6264, 0.2241], ["Ge", 0.6236, 0.3736, 0.2241], ["Si", 0.8764, 0.1264, 0.2241], ["Ge", 0.6236, 0.8736, 0.2241], ["Si", 0.8764, 0.6264, 0.2241], ["Si", 0.9986, 0.2486, 0.1785], ["Ge", 0.2514, 0.0014, 0.1785], ["Si", 0.9986, 0.7486, 0.1785], ["Ge", 0.2514, 0.5014, 0.1785], ["Si", 0.4986, 0.2486, 0.1785], ["Ge", 0.7514, 0.0014, 0.1785], ["Si", 0.4986, 0.7486, 0.1785], ["Ge", 0.7514, 0.5014, 0.1785], ["Si", 0.1236, 0.1264, 0.1339], ["Si", 0.3764, 0.3736, 0.1339], ["Si", 0.1236, 0.6264, 0.1339], ["Si", 0.3764, 0.8736, 0.1339], ["Si", 0.6236, 0.1264, 0.1339], ["Si", 0.8764, 0.3736, 0.1339], ["Si", 0.6236, 0.6264, 0.1339], ["Si", 0.8764, 0.8736, 0.1339], ["Si", 0.9936, 0.0042, 0.0906], ["Si", 0.2548, 0.2461, 0.0869], ["Si", 0.9996, 0.4954, 0.0861], ["Si", 0.2525, 0.7517, 0.0902], ["Si", 0.5017, 0.9934, 0.0889], ["Si", 0.7548, 0.2454, 0.0913], ["Si", 0.4983, 0.4989, 0.0921], ["Si", 0.7519, 0.7513, 0.0882], ["Ge", 0.1218, 0.3595, 0.0379], ["Si", 0.3902, 0.1229, 0.043], ["Ge", 0.1213, 0.8774, 0.0464], ["Si", 0.3872, 0.6311, 0.0482], ["Ge", 0.617, 0.3654, 0.049], ["Si", 0.8992, 0.1512, 0.0465], ["Ge", 0.6304, 0.8773, 0.0398], ["Si", 0.8776, 0.6298, 0.042], ["Si", 0.064, 0.2558, 0.9717], ["Ge", 0.2346, 0.0183, 0.0001], ["Si", 0.0255, 0.7355, 0.9994], ["Ge", 0.2508, 0.5192, 0.003], ["Si", 0.5317, 0.2283, 0.9972], ["Ge", 0.7573, 0.0387, 0.0021], ["Si", 0.5198, 0.7247, 0.9992], ["Ge", 0.7231, 0.509, 0.0046], ["O", 0.8128, 0.5253, 0.5548], ["Ca", 0.2723, 0.6287, 0.6831], ["Zr", 0.5254, 0.1147, 0.6451], ["O", 0.3199, 0.3564, 0.7326], ["O", 0.6702, 0.857, 0.8384], ["O", 0.3354, 0.8255, 0.5819], ["O", 0.6687, 0.0447, 0.6928], ["Zr", 0.3839, 0.8716, 0.9083], ["O", 0.0068, 0.5605, 0.4915], ["O", 0.5125, 0.4338, 0.8883], ["O", 0.345, 0.8418, 0.669], ["O", 0.6589, 0.1643, 0.9753], ["O", 0.2467, 0.4471, 0.8597], ["O", 0.2596, 0.6867, 0.4967], ["O", 0.2092, 0.5995, 0.7524], ["O", 0.265, 0.5601, 0.578], ["Zr", 0.6635, 0.5414, 0.9027], ["Zr", 0.4322, 0.2197, 0.7582], ["O", 0.7376, 0.4319, 0.9528], ["Ca", 0.7339, 0.3684, 0.6294], ["O", 0.8828, 0.3845, 0.4581], ["Zr", 0.7595, 0.1619, 0.7312], ["Zr", 0.4782, 0.7745, 0.6171], ["O", 0.1109, 0.113, 0.9754], ["O", 0.6118, 0.2572, 0.7529], ["O", 0.5729, 0.9282, 0.9084], ["O", 0.5838, 0.7946, 0.7548], ["Ca", 0.3482, 0.2645, 0.9007], ["O", 0.4576, 0.0629, 0.7932], ["Ca", 0.0973, 0.6191, 0.9162], ["O", 0.0367, 0.041, 0.7969], ["O", 0.2375, 0.8855, 0.7718], ["O", 0.413, 0.1245, 0.7], ["O", 0.3826, 0.344, 0.5562], ["Zr", 0.1021, 0.0061, 0.7364], ["Ca", 0.6266, 0.3647, 0.8204], ["O", 0.4484, 0.2782, 0.9599], ["O", 0.2188, 0.2396, 0.4866], ["Zr", 0.9888, 0.194, 0.6547], ["O", 0.2512, 0.4406, 0.6498], ["O", 0.0549, 0.7982, 0.5274], ["O", 0.785, 0.6852, 0.8988], ["Zr", 0.8818, 0.0822, 0.8269], ["O", 0.002, 0.7856, 0.9504], ["O", 0.1683, 0.0125, 0.5701], ["O", 0.9315, 0.2102, 0.873], ["Zr", 0.2618, 0.0528, 0.8241], ["O", 0.1365, 0.3156, 0.9301], ["O", 0.6942, 0.1387, 0.8623], ["Zr", 0.3757, 0.556, 0.8901], ["O", 0.8678, 0.8728, 0.462], ["O", 0.107, 0.3685, 0.796], ["O", 0.3784, 0.6149, 0.8159], ["O", 0.9416, 0.0814, 0.7098], ["Zr", 0.0745, 0.3392, 0.8661], ["O", 0.9212, 0.259, 0.9573], ["Ca", 0.7593, 0.9591, 0.6264], ["O", 0.8642, 0.7554, 0.7677], ["O", 0.4473, 0.3044, 0.6487], ["Zr", 0.6399, 0.5738, 0.5376], ["O", 0.4181, 0.3371, 0.8086], ["Zr", 0.9157, 0.6733, 0.5367], ["Zr", 0.975, 0.752, 0.6472], ["Ca", 0.2562, 0.457, 0.5102], ["O", 0.2623, 0.9562, 0.9471], ["O", 0.8408, 0.2907, 0.6928], ["O", 0.5913, 0.4526, 0.584], ["Zr", 0.0329, 0.6752, 0.7474], ["O", 0.7567, 0.6925, 0.4952], ["O", 0.4234, 0.8522, 0.8365], ["Zr", 0.2756, 0.4533, 0.791], ["O", 0.8107, 0.9806, 0.9512], ["O", 0.3672, 0.0945, 0.6116], ["O", 0.0304, 0.6204, 0.5888], ["O", 0.7546, 0.3921, 0.8751], ["Zr", 0.4141, 0.4463, 0.6083], ["O", 0.7353, 0.2584, 0.4999], ["Zr", 0.2688, 0.2594, 0.6763], ["O", 0.6652, 0.5732, 0.8266], ["Zr", 0.0042, 0.9583, 0.5601], ["O", 0.2431, 0.1222, 0.76], ["O", 0.5593, 0.9331, 0.6283], ["O", 0.0716, 0.6976, 0.8141], ["Zr", 0.2517, 0.9612, 0.6288], ["O", 0.9821, 0.0411, 0.5021], ["O", 0.1215, 0.6226, 0.9902], ["Ca", 0.8754, 0.6155, 0.8306], ["O", 0.615, 0.6208, 0.9767], ["Ca", 0.0563, 0.9666, 0.9186], ["O", 0.7682, 0.0154, 0.7756], ["O", 0.9321, 0.0668, 0.6096], ["Ca", 0.239, 0.1964, 0.5554], ["O", 0.5287, 0.5242, 0.4891], ["O", 0.5246, 0.6747, 0.887], ["O", 0.1052, 0.3781, 0.5509], ["Zr", 0.2386, 0.7631, 0.8221], ["O", 0.2977, 0.5183, 0.9467], ["O", 0.1127, 0.8323, 0.616], ["Zr", 0.9764, 0.3532, 0.7493], ["O", 0.3998, 0.0629, 0.8762], ["O", 0.815, 0.8133, 0.6767], ["O", 0.6539, 0.1852, 0.6079], ["Ca", 0.5597, 0.2255, 0.5363], ["Ca", 0.4181, 0.9238, 0.7341], ["O", 0.3738, 0.3825, 0.4519], ["O", 0.8779, 0.8162, 0.585], ["Zr", 0.7501, 0.8578, 0.7381], ["Zr", 0.0981, 0.4427, 0.6088], ["O", 0.1964, 0.1908, 0.8546], ["O", 0.5069, 0.0701, 0.4952], ["O", 0.042, 0.6097, 0.6785], ["O", 0.8619, 0.2455, 0.7833], ["O", 0.0545, 0.8323, 0.7086], ["Zr", 0.7819, 0.2588, 0.9166], ["O", 0.4502, 0.6104, 0.6443], ["O", 0.9301, 0.5229, 0.7581], ["O", 0.5855, 0.7138, 0.5698], ["O", 0.1485, 0.2502, 0.6232], ["O", 0.3717, 0.8818, 0.4655], ["Zr", 0.1999, 0.7218, 0.5594], ["Zr", 0.5546, 0.7173, 0.8196], ["Zr", 0.753, 0.8638, 0.9029], ["O", 0.1666, 0.0697, 0.675], ["O", 0.0893, 0.2984, 0.7019], ["O", 0.9932, 0.494, 0.8737], ["O", 0.89, 0.9429, 0.8695], ["O", 0.2702, 0.7166, 0.8891], ["Zr", 0.5609, 0.0142, 0.8477], ["Ca", 0.9096, 0.3445, 0.5337], ["O", 0.4341, 0.7807, 0.9621], ["O", 0.9335, 0.3484, 0.6153], ["O", 0.1934, 0.9152, 0.86]]}, "definitions": "The barrier for holes is the channel's valence edge less the insulator's, and that for electrons is the insulator's conduction edge less the channel's. By our own rule, the glass's valence edge passes over one filled level for every 20 anions, which in oxides usually puts it 0.2 to 0.7 eV under the highest, and with nitrogen can put it further. Its conduction edge passes over up to as many empty levels that are spread over fewer than ten atoms.", "notes_on_the_results": {"why_null": "On silicon, melts by this potential put the conduction edges of Al₂O₃, AlN and ZrO₂ 0.9 to 1.7 eV below those from internal photoemission. Si₃Ge wasn't compared, but its faces are mostly silicon, so its barriers are left null too where the cations are mostly Al or mostly Zr."}, "run_times": ["r²SCAN and HSE06 on the channel's crystal in our DFT code (8 atoms): 120 s on 16 vCPUs (Intel Xeon).", "melt, quench and vibrations of the glass with PET-MAD, 6 runs (100 atoms): 851 to 1,569 s each on 4 vCPUs (AMD EPYC, Intel Xeon).", "r²SCAN relaxation of the glass in our DFT code, 6 runs (100 atoms): 178 to 319 s each on 16 vCPUs (Intel Xeon).", "levels of the glass in our DFT code, once with HSE06 and twice with dielectric-dependent PBE0, 6 runs (100 atoms): 159 to 782 s each on 16 vCPUs (AMD EPYC, Intel Xeon).", "melt and quench of the insulator on the channel with PET-MAD, 10 runs (220 atoms): 408 to 1,580 s each on 16 vCPUs (AMD EPYC, Intel Xeon).", "r²SCAN relaxation of the stack in our DFT code, 10 runs (220 atoms): 159 to 404 s each on 16 vCPUs (AMD EPYC, Intel Xeon)."]}